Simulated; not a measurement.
{"formula": "Ca4AsNTe", "space_group": "Cmcm", "property": "infrared spectrum", "method": {"name": "r²SCAN+rVV10, from the harmonic vibrations at Γ and the Born charges, with the response to a field in r²SCAN", "program": "dft", "known_error": "In our tests of r²SCAN on 200 measured infrared and Raman lines of 41 crystals, half of the frequencies were within 1.6% and nine in ten within 7%, soft ones worst, but no intensity was compared with a measurement."}, "notes": ["Only a few kinds of bond are examined in naming a mode's motion, so it may also stretch others.", "The lines are at their harmonic, transverse frequencies. Stability away from Γ wasn't calculated. Intensities are areas, averaged over directions and for a mole of the formula as it's written. A relative one has the largest as 100, and is null where symmetry forbids the line. Brackets give the direction of the field that is absorbed. Only the main shares of the kinetic energy are given.", "The values leave out spin–orbit coupling.", "The remaining notes are on the crystal's structure and ground state.", "Without spin–orbit coupling, a narrow gap in r²SCAN+rVV10 of a compound of Sb, Te, Hg or Tl can be too wide as well as too narrow."], "caution": "Some of these results are doubtful; see the notes after them.", "values": {"infrared_active_lines": 21, "strongest_line_cm-1": 419, "its_intensity_km_per_mol": 1278, "total_intensity_km_per_mol": 5355, "highest_polar_longitudinal_frequency_cm-1": 486, "lines": [{"frequency_cm-1": 51, "symmetry": "B1u (∥ c)", "relative_intensity": 7, "raman_active": false, "kinetic_energy": "Ca 88%"}, {"frequency_cm-1": 56, "symmetry": "B3u (∥ a)", "relative_intensity": 8, "raman_active": false, "kinetic_energy": "Ca 86%"}, {"frequency_cm-1": 79, "symmetry": "Au", "relative_intensity": null, "raman_active": false, "kinetic_energy": "Ca 100%"}, {"frequency_cm-1": 83, "symmetry": "B3g", "relative_intensity": null, "raman_active": true, "kinetic_energy": "Te 68%, As 24%"}, {"frequency_cm-1": 83, "symmetry": "B1g", "relative_intensity": null, "raman_active": true, "kinetic_energy": "Te 79%"}, {"frequency_cm-1": 94, "symmetry": "B1g", "relative_intensity": null, "raman_active": true, "kinetic_energy": "Ca 47%, As 40%"}, {"frequency_cm-1": 98, "symmetry": "B3g", "relative_intensity": null, "raman_active": true, "kinetic_energy": "As 40%, Ca 37%, Te 22%"}, {"frequency_cm-1": 102, "symmetry": "B1u (∥ c)", "relative_intensity": 0, "raman_active": false, "kinetic_energy": "Te 55%, As 36%"}, {"frequency_cm-1": 107, "symmetry": "B3u (∥ a)", "relative_intensity": 3, "raman_active": false, "kinetic_energy": "Te 63%, As 21%, Ca 16%"}, {"frequency_cm-1": 107, "symmetry": "Ag", "relative_intensity": null, "raman_active": true, "kinetic_energy": "Te 83%"}, {"frequency_cm-1": 112, "symmetry": "B1g", "relative_intensity": null, "raman_active": true, "kinetic_energy": "Ca 51%, As 47%"}, {"frequency_cm-1": 114, "symmetry": "B2u (∥ b)", "relative_intensity": 3, "raman_active": false, "kinetic_energy": "Te 44%, Ca 28%, As 27%"}, {"frequency_cm-1": 119, "symmetry": "B1u (∥ c)", "relative_intensity": 27, "raman_active": false, "kinetic_energy": "Ca 63%, As 28%"}, {"frequency_cm-1": 125, "symmetry": "B3u (∥ a)", "relative_intensity": 26, "raman_active": false, "kinetic_energy": "Ca 54%, As 44%"}, {"frequency_cm-1": 126, "symmetry": "B3g", "relative_intensity": null, "raman_active": true, "kinetic_energy": "Ca 61%, As 35%"}, {"frequency_cm-1": 145, "symmetry": "Ag", "relative_intensity": null, "raman_active": true, "kinetic_energy": "As 82%"}, {"frequency_cm-1": 148, "symmetry": "B1u (∥ c)", "relative_intensity": 2, "raman_active": false, "kinetic_energy": "Ca 95%"}, {"frequency_cm-1": 150, "symmetry": "B3u (∥ a)", "relative_intensity": 0, "raman_active": false, "kinetic_energy": "Ca 99%"}, {"frequency_cm-1": 154, "symmetry": "B1g", "relative_intensity": null, "raman_active": true, "kinetic_energy": "Ca 93%"}, {"frequency_cm-1": 156, "symmetry": "B2u (∥ b)", "relative_intensity": 40, "raman_active": false, "kinetic_energy": "As 51%, Ca 49%"}, {"frequency_cm-1": 160, "symmetry": "Au", "relative_intensity": null, "raman_active": false, "kinetic_energy": "Ca 100%"}, {"frequency_cm-1": 161, "symmetry": "B3g", "relative_intensity": null, "raman_active": true, "kinetic_energy": "Ca 93%"}, {"frequency_cm-1": 171, "symmetry": "B2u (∥ b)", "relative_intensity": 0, "raman_active": false, "kinetic_energy": "Ca 67%, Te 20%"}, {"frequency_cm-1": 172, "symmetry": "Ag", "relative_intensity": null, "raman_active": true, "kinetic_energy": "Ca 95%"}, {"frequency_cm-1": 194, "symmetry": "B1u (∥ c)", "relative_intensity": 0, "raman_active": false, "kinetic_energy": "Ca 97%"}, {"frequency_cm-1": 203, "symmetry": "B3u (∥ a)", "relative_intensity": 0, "raman_active": false, "kinetic_energy": "Ca 97%"}, {"frequency_cm-1": 223, "symmetry": "Ag", "relative_intensity": null, "raman_active": true, "kinetic_energy": "Ca 85%"}, {"frequency_cm-1": 236, "symmetry": "Au", "relative_intensity": null, "raman_active": false, "kinetic_energy": "Ca 100%", "motion": "stretches Ca–N"}, {"frequency_cm-1": 242, "symmetry": "B2u (∥ b)", "relative_intensity": 8, "raman_active": false, "kinetic_energy": "Ca 97%"}, {"frequency_cm-1": 259, "symmetry": "B3u (∥ a)", "relative_intensity": 11, "raman_active": false, "kinetic_energy": "Ca 89%"}, {"frequency_cm-1": 261, "symmetry": "B2u (∥ b)", "relative_intensity": 2, "raman_active": false, "kinetic_energy": "Ca 99%"}, {"frequency_cm-1": 263, "symmetry": "B1u (∥ c)", "relative_intensity": 12, "raman_active": false, "kinetic_energy": "Ca 89%"}, {"frequency_cm-1": 339, "symmetry": "Ag", "relative_intensity": null, "raman_active": true, "kinetic_energy": "N 88%", "motion": "stretches Ca–N"}, {"frequency_cm-1": 358, "symmetry": "B2u (∥ b)", "relative_intensity": 60, "raman_active": false, "kinetic_energy": "N 71%, Ca 29%", "motion": "stretches Ca–N"}, {"frequency_cm-1": 370, "symmetry": "B2u (∥ b)", "relative_intensity": 9, "raman_active": false, "kinetic_energy": "Ca 89%", "motion": "stretches Ca–N"}, {"frequency_cm-1": 418, "symmetry": "B3u (∥ a)", "relative_intensity": 100, "raman_active": false, "kinetic_energy": "N 83%, Ca 17%", "motion": "stretches Ca–N"}, {"frequency_cm-1": 419, "symmetry": "B1u (∥ c)", "relative_intensity": 100, "raman_active": false, "kinetic_energy": "N 83%, Ca 17%", "motion": "stretches Ca–N"}, {"frequency_cm-1": 495, "symmetry": "B1g", "relative_intensity": null, "raman_active": true, "kinetic_energy": "N 99%", "motion": "stretches Ca–N"}, {"frequency_cm-1": 498, "symmetry": "B3g", "relative_intensity": null, "raman_active": true, "kinetic_energy": "N 99%", "motion": "stretches Ca–N"}]}, "structure": {"cell": {"a": 6.635, "b": 15.467, "c": 6.642}, "sites": [["Ca", "4c", 0, 0.0831, 0.25], ["Ca", "4c", 0, 0.4031, 0.25], ["Ca", "8d", 0.25, 0.25, 0], ["As", "4c", 0, 0.8872, 0.25], ["N", "4c", 0, 0.2505, 0.25], ["Te", "4c", 0, 0.6042, 0.25]], "relaxed_in": "r²SCAN+rVV10", "starting_structure": "a calculated one from the Alexandria database"}, "ground_state": {"method": "r²SCAN+rVV10", "program": "dft", "energy_above_hull_meV_per_atom": 8, "magnetic_order": "none"}, "notes_on_the_results": {"notes": ["By symmetry, the optical modes are 5Ag + 5B1g + 5B3g, seen in Raman spectra alone; 7B1u + 7B2u + 7B3u, seen in infrared spectra alone; and 3Au, seen in neither.", "The second strongest line, at 418 cm⁻¹, is 100% as strong as the strongest, so a small error could make them change places.", "The Born charges, as means over directions and each element's atoms, are 2.33 for Ca, −3.07 for As, −3.94 for N and −2.32 for Te. A line's dipole needn't follow from the mean Born charges, since their principal values run from 1.81 to 2.63 for Ca."]}, "run_times": {"this_property": ["r²SCAN+rVV10 finite-difference Γ-point phonons with their ground state, 2 runs (14 atoms): 1.8 min (72 k-points) and 5.8 min (288 k-points) on 16 vCPUs (AMD EPYC).", "r²SCAN DFPT permittivity and Born charges with their ground state (14 atoms, 72 k-points, 6×6×6 k-mesh for the density and further k-points of its own for the field's response): 90 s on 16 vCPUs (AMD EPYC).", "Together these used 2.4 vCPU-hours."]}}